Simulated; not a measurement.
{"formula": "KLiBeF4", "space_group": "P6_3", "property": "phonon spectrum", "method": {"name": "harmonic phonons by finite displacements in r²SCAN", "program": "The DFT code for the forces and phonopy 4.13 for the dynamical matrices, with our own scripts for the force constants, their interpolation and the sums", "known_error": "In our tests of r²SCAN on insulators without moments, the highest optical frequency at Γ, without any longitudinal shift, was typically 1.3% from the measured one (91 crystals) and the entropy at 298 K 1.2% (62), with nine in ten within about 6 and 4%, but one soft polar mode was 30% too low. Those tests had phonopy's usual interpolation, and not this one, which hasn't been tested against measurement. It's least sure for the softest sound waves, which it can make too stiff or too soft, and so for the displacements, above all in layers, chains or molecules."}, "notes": ["The force constants are from frozen waves at 4 distinct wavevectors, on a superlattice that is at least 10 Å across.", "The LO–TO splitting is from Born charges and ε∞ found by perturbation theory with r²SCAN.", "The optical frequencies at Γ are without the shift of the longitudinal modes.", "The sums over the modes are given whether or not the crystal survives to each temperature, and leave out anharmonicity and thermal expansion.", "An instability between the calculated wavevectors could be missed, as could a weak one to a uniform strain.", "The Debye temperature is that of a Debye spectrum with the same mean frequency, and can lie far from the usual one, which rests on the sound waves.", "The remaining notes are on the crystal's structure and ground state.", "The gap of a halide in r²SCAN is typically 25 to 35% too narrow, by our tests."], "values": {"has_imaginary_modes": false, "highest_frequency_cm-1": 905, "optical_frequencies_at_gamma_cm-1": [56, 56, 63, 63, 100, 100, 123, 123, 130, 130, 132, 152, 178, 219, 229, 245, 245, 266, 266, 352, 362, 375, 375, 375, 375, 484, 499, 523, 523, 524, 524, 589, 624, 795, 818, 818, 820, 820, 874], "highest_longitudinal_frequency_at_gamma_cm-1": 905, "frequencies_at_zone_boundary_cm-1": {"A": [27, 27, 47, 47, 65, 65, 102, 102, 108, 108, 120, 120, 127, 127, 172, 172, 224, 224, 256, 256, 258, 258, 369, 369, 373, 373, 380, 380, 499, 499, 523, 523, 524, 524, 611, 611, 819, 819, 819, 819, 878, 878], "M": [30, 69, 80, 88, 89, 91, 107, 108, 110, 115, 121, 128, 138, 139, 159, 161, 175, 183, 248, 254, 273, 278, 329, 350, 354, 360, 375, 406, 460, 488, 529, 530, 536, 543, 622, 629, 803, 818, 836, 836, 874, 897], "L": [46, 46, 82, 82, 94, 94, 102, 102, 116, 116, 122, 122, 140, 140, 153, 153, 188, 188, 252, 252, 274, 274, 335, 335, 359, 359, 392, 392, 478, 478, 528, 528, 537, 537, 627, 627, 808, 808, 836, 836, 887, 887]}, "dispersion_cm-1": {"(ζ, 0, 0)": {"ζ = 0": [0, 0, 0, 56, 56, 63, 64, 100, 100, 123, 130, 130, 132, 152, 163, 178, 219, 229, 245, 245, 266, 268, 352, 362, 375, 375, 375, 386, 484, 499, 523, 524, 524, 560, 589, 624, 795, 818, 820, 820, 874, 905], "ζ = 1/4*": [42, 52, 58, 69, 78, 86, 93, 102, 106, 122, 125, 130, 134, 141, 152, 160, 196, 203, 248, 258, 265, 275, 342, 352, 364, 367, 383, 394, 466, 496, 525, 530, 534, 546, 610, 623, 797, 825, 828, 835, 862, 902], "ζ = 1/2": [30, 69, 80, 88, 89, 91, 107, 108, 110, 115, 121, 128, 138, 139, 159, 161, 175, 183, 248, 254, 273, 278, 329, 350, 354, 360, 375, 406, 460, 488, 529, 530, 536, 543, 622, 629, 803, 818, 836, 836, 874, 897]}, "(ζ, ζ, 0)": {"ζ = 0": [0, 0, 0, 56, 56, 63, 64, 100, 100, 123, 130, 130, 132, 152, 163, 178, 219, 229, 245, 245, 266, 268, 352, 362, 375, 375, 375, 386, 484, 499, 523, 524, 524, 560, 589, 624, 795, 818, 820, 820, 874, 905], "ζ = 1/3*": [22, 73, 73, 88, 88, 91, 109, 109, 120, 125, 125, 127, 136, 154, 154, 159, 159, 163, 243, 268, 277, 277, 340, 343, 343, 355, 399, 399, 463, 463, 528, 528, 544, 552, 625, 625, 808, 808, 851, 864, 864, 874], "ζ = 1/2": [30, 69, 80, 88, 89, 91, 107, 108, 110, 115, 121, 128, 138, 139, 159, 161, 175, 183, 248, 254, 273, 278, 329, 350, 354, 360, 375, 406, 460, 488, 529, 530, 536, 543, 622, 629, 803, 818, 836, 836, 874, 897]}, "(0, 0, ζ)": {"ζ = 0": [0, 0, 0, 56, 56, 63, 63, 100, 100, 123, 123, 130, 130, 152, 172, 178, 220, 229, 245, 245, 266, 266, 352, 375, 375, 375, 375, 383, 484, 523, 523, 524, 524, 526, 590, 624, 818, 818, 820, 820, 874, 881], "ζ = 1/4*": [26, 30, 36, 41, 57, 60, 91, 96, 98, 117, 121, 124, 137, 143, 172, 174, 221, 227, 248, 249, 263, 265, 360, 371, 371, 378, 378, 381, 487, 516, 522, 523, 523, 524, 597, 621, 819, 819, 820, 820, 875, 880], "ζ = 1/2": [27, 27, 47, 47, 65, 65, 102, 102, 108, 108, 120, 120, 127, 127, 172, 172, 224, 224, 256, 256, 258, 258, 369, 369, 373, 373, 380, 380, 499, 499, 523, 523, 524, 524, 611, 611, 819, 819, 819, 819, 878, 878]}}, "density_of_states": {"bin_width_cm-1": 50, "percent_of_modes": [3, 12, 19, 7, 3, 8, 4, 9, 1, 5, 10, 0, 5, 0, 0, 0, 9, 5, 0]}, "mean_frequency_cm-1": 350, "mean_frequency_by_element_cm-1": {"K": 114, "Li": 470, "Be": 729, "F": 284}, "debye_temperature_of_the_mean_frequency_K": 671, "widest_gap_cm-1": 166, "branch_groups": [{"branches": 18, "range_cm-1": [0, 229], "kinetic_energy_percent": {"F": 61, "K": 33}}, {"branches": 4, "range_cm-1": [243, 279], "kinetic_energy_percent": {"F": 94}}, {"branches": 6, "range_cm-1": [329, 409], "kinetic_energy_percent": {"F": 77, "Li": 16}}, {"branches": 6, "range_cm-1": [454, 560], "kinetic_energy_percent": {"Li": 65, "F": 34}}, {"branches": 2, "range_cm-1": [589, 629], "kinetic_energy_percent": {"F": 72, "Li": 27}}, {"branches": 6, "range_cm-1": [795, 905], "kinetic_energy_percent": {"Be": 81, "F": 18}}], "zero_point_energy_meV_per_atom": 65.1, "vibrational_free_energy_meV_per_atom": {"50 K": 65, "100 K": 62, "200 K": 49, "298 K": 28, "600 K": -71, "1000 K": -258}, "vibrational_entropy_J_per_K_mol_atoms": {"50 K": 2.7, "100 K": 7.8, "200 K": 16.7, "298 K": 23.7, "600 K": 38.5, "1000 K": 50.6}, "isochoric_heat_capacity_J_per_K_mol_atoms": {"50 K": 5.0, "100 K": 9.9, "200 K": 15.7, "298 K": 19.1, "600 K": 23.0, "1000 K": 24.2}, "isochoric_specific_heat_at_298_K_J_per_g_K": 1.02, "mean_on_site_force_constant_N_per_m": {"K": 34, "Li": 97, "Be": 314, "F": 136}, "rms_displacement_along_one_axis_at_298_K_Å": {"K": 0.142, "Li": 0.129, "Be": 0.114, "F": 0.172}, "rms_displacement_along_one_axis_at_0_K_Å": {"K": 0.065, "Li": 0.081, "Be": 0.064, "F": 0.076}, "rms_displacement_by_axis_at_298_K_Å": {"K": {"c": 0.136, "perpendicular to c": 0.145}, "Li": {"c": 0.124, "perpendicular to c": 0.132}, "Be": {"c": 0.114, "perpendicular to c": 0.115}, "F": {"c": 0.187, "perpendicular to c": 0.164}}}, "structure": {"cell": {"a": 5.016, "c": 8.602}, "sites": [["K", "2a", 0, 0, 0], ["Li", "2b", "1/3", "2/3", 0.1949], ["Be", "2b", "1/3", "2/3", 0.8028], ["F", "2b", "1/3", "2/3", 0.9832], ["F", "6c", 0.0395, 0.6654, 0.7472]], "relaxed_in": "r²SCAN", "starting_structure": "a calculated one from the Materials Project"}, "ground_state": {"method": "r²SCAN", "program": "dft", "energy_above_hull_meV_per_atom": 0, "magnetic_order": "none"}, "notes_on_the_results": {"notes": ["For the interpolation, each force constant, apart from the dipoles' part, which is summed by Ewald's method, is shared among its pair's periodic images, with weights that fall as the seventh power of their distance, and the shares are then adjusted to meet Born and Huang's conditions of rotational invariance and zero stress. That leaves the modes at the superlattice's own wavevectors as they were calculated.", "The zone's boundary is listed only where a wave doubles the cell. The softest mode there has 87% of its kinetic energy on F and 10% on K. F moves furthest.", "The dispersion's lines are in the reciprocal axes of the conventional cell, and run from Γ up to the wave that doubles the primitive cell. A point with * is interpolated, which is least sure for the lowest branches, and can make a real mode imaginary, or an imaginary one real. At ζ = 0 the longitudinal modes have their shift for that direction."]}, "run_times": {"this_property": ["r²SCAN single point (14 atoms, 144 k-points): 19 s on 4 vCPUs (AMD EPYC).", "r²SCAN single point, 63 runs: from 7 s (14 atoms, 144 k-points) to 21 s (28 atoms, 72 k-points) on 16 vCPUs (AMD EPYC), summing to 15 min.", "r²SCAN DFPT permittivity and Born charges with their ground state (14 atoms, 75 k-points, further k-points of its own for the field's response): 8 s on 16 vCPUs (AMD EPYC).", "phonopy, phonon spectrum and thermal properties from given force constants (14 atoms): 10 s on 4 vCPUs (Intel Xeon).", "phonopy, phonon spectrum and thermal properties from given force constants (14 atoms): 30 s on 1 vCPU (Intel Xeon).", "phonopy, phonon density of states from given force constants (14 atoms): 11 s on 1 vCPU (Intel Xeon).", "phonopy, phonon dispersion from given force constants (14 atoms): 1 s on 1 vCPU (Intel Xeon).", "Together these used 4.1 vCPU-hours."]}}